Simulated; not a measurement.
{"material": "amorphous SiO₂/largely crystalline HfO₂ with an oxide layer of 75% Ti and 25% Y", "family": "dipole layers between amorphous silica and largely crystalline hafnia", "design": {"dopant": "Ti", "codopant": "Y", "share": 25}, "added_cations_1e14_per_cm2": {"Ti": 5.44, "Y": 1.81}, "method": "Learned potentials made this structure. NEP89 quenched the two films, and PET-MAD relaxed them, and then, with every mass set to 25 u, melted the middle of the stack at 5000 K, held it at 3200 K for 4.5 ps, cooled it to 1400 K in 9 ps and then to 100 K, and relaxed it. r²SCAN at 500 eV (PAW, Γ point, dipole correction) then relaxed it for up to 12 steps, towards 0.12 eV/Å. Atoms tagged 0 stayed where the potentials put them, and those tagged 2 moved as one body. The undoped stacks' and crystalline oxides' values were calculated beforehand in the DFT code, with the same PAW files. A threshold shift is the vacuum step of a blank, which is the same stack with a layer of HfO₂, less this stack's.", "check_against_measurements": "This method missed its check: for six elements, differences between mean shifts were 0.32 V off, where 0.25 was allowed and predicting no change gives 0.44. That supports a large change's direction, and not its size. The other quantities are unchecked. Measured with Ti alone, in other stacks: about +0.25 V for 1 nm of its oxide (Maeng et al., Applied Physics Letters 96, 082905, 2010). Measured with Y alone, in other stacks: −0.14 V for 0.1 nm of its oxide, and −0.22 V for 0.7 nm (Zheng et al., IEEE Transactions on Electron Devices, 2022).", "limits": "There is no silicon channel, gate metal or fixed charge, and the layer was put at the interface by hand. The potentials have no explicit long-range electrostatics. PET-MAD's energies favour large dipoles more than r²SCAN's do, so it probably exaggerates differences between layers. The slab's free faces can set its gap. The melt's height is fixed by an assumed volume for each oxide, which the added thickness mostly repeats.", "note": "This is one small glass. Its step scatters from glass to glass by 0.6 to 1.2 V, depending on the layer, so only the mean of many is a prediction. A state's shares are as the DFT code divides it among the atoms, and another division would give other shares.", "zero_of_the_shifts": "The blank only adds HfO₂ to HfO₂, which should shift nothing, yet its vacuum step lies 0.26 ± 0.05 V from that of the stack with no layer, for an unknown cause. So the zero of these shifts is unsure by about that much, and those from the blank were mostly more negative than the measured ones. This layer's mean shift is negative from the blank and positive from the stack with no layer, so the calculation doesn't show which way it moves a threshold.", "threshold_shift_of_all_cells_V": {"mean": -0.105, "standard_error": 0.063, "cells": 127, "mean_from_the_stack_with_no_layer": 0.158}, "left_out_of_the_mean_because": "the gap was under 0.2 eV", "r2SCAN": {"vacuum_step_hafnia_less_silica_eV": -3.278, "slab_gap_eV": 0.075, "highest_filled_state_shares": {"O": 0.94, "Si": 0.06, "Hf": 0.0, "Ti": 0.0, "Y": 0.0}, "lowest_empty_state_shares": {"O": 0.24, "Si": 0.0, "Hf": 0.04, "Ti": 0.72, "Y": 0.0}, "threshold_shift_V": 1.817, "largest_force_left_eV_per_angstrom": 0.118, "dopants": {"Ti": {"effective_coordination_number": 4.31, "oxygen_bond_angstrom": 1.87, "share_of_its_oxygens_on_Si": 0.36, "share_of_its_oxygens_on_Hf": 0.55}, "Y": {"effective_coordination_number": 3.84, "oxygen_bond_angstrom": 2.212, "share_of_its_oxygens_on_Si": 0.56, "share_of_its_oxygens_on_Hf": 0.33}}, "Si_O_Si_bridges": 41, "oxygens_on_one_Si": 14, "O_O_bonds": 0}, "structure_from_the_learned_potentials": {"cell_angstrom": [10.5, 10.5, 29.0], "elements": "O Si O O O O O O O O O O O Si Si Si O O Si Si O O O O Si Si O Si Si O Si O Si O O O O Si O Si Si O O O Si O O O O O Si O O O O O O O Si O Si O Si O O Si Si Si Si O O O Hf O O Hf Hf O O O O O O O O O O O O Hf O O O Hf O Hf O O O O O O Hf O Hf O O Hf Hf Hf O O Hf O O O Hf Hf O O O O Hf O Hf Hf O Hf O Hf O Hf O O Hf Hf O O O Hf O O O Hf O Ti O O O O O O O O Y Ti Ti O Y Ti Ti O O O O O Ti", "tags": "01100111000100001100110111110001100100111000001010010110000111100011001111121122222111212221111211212221112211212222112211212122112221122211121211111111111111111111111", "positions_angstrom": [[9.02, 7.674, 6.12], [8.618, 7.591, 12.098], [1.716, 2.474, 13.347], [6.569, 7.898, 8.73], [5.704, 0.952, 7.771], [1.1, 4.718, 12.411], [7.261, 2.966, 12.2], [2.252, 1.648, 9.974], [7.184, 9.766, 6.182], [5.627, 4.313, 5.554], [6.888, 3.154, 7.438], [8.375, 7.829, 10.544], [9.786, 10.264, 6.079], [10.114, 6.482, 6.458], [3.222, 9.884, 6.4], [6.782, 3.162, 5.81], [8.509, 0.904, 13.161], [5.41, 8.671, 17.926], [4.653, 4.762, 6.819], [9.652, 3.538, 6.094], [5.775, 6.306, 10.523], [1.058, 6.98, 10.771], [3.261, 10.345, 7.952], [5.792, 2.718, 9.859], [4.601, 4.787, 13.289], [2.114, 7.805, 9.827], [1.86, 9.416, 9.804], [8.22, 2.462, 13.401], [9.175, 4.836, 8.716], [6.327, 1.685, 5.32], [5.993, 0.391, 6.248], [5.117, 8.792, 11.905], [0.767, 6.383, 12.242], [0.166, 2.249, 5.953], [3.303, 5.57, 6.395], [9.699, 3.203, 13.271], [5.41, 5.811, 7.785], [2.508, 6.942, 6.812], [3.257, 0.199, 12.683], [0.695, 3.746, 13.695], [4.792, 7.256, 11.415], [2.224, 7.022, 8.404], [3.272, 8.268, 6.32], [9.987, 6.098, 8.05], [8.67, 9.215, 6.61], [1.891, 0.118, 5.778], [7.3, 7.174, 13.002], [4.352, 3.371, 7.656], [5.423, 10.068, 14.097], [10.084, 5.055, 5.648], [0.534, 0.724, 6.482], [7.196, 10.198, 10.164], [1.067, 7.062, 6.1], [1.526, 7.147, 13.431], [4.778, 3.631, 12.16], [8.748, 9.251, 8.232], [8.274, 3.358, 5.238], [9.363, 3.619, 7.678], [5.638, 2.512, 8.244], [0.631, 4.454, 15.164], [4.853, 10.249, 12.592], [3.394, 4.467, 14.308], [7.69, 8.893, 9.442], [4.597, 10.316, 5.68], [0.81, 0.624, 8.111], [6.348, 6.304, 8.985], [1.851, 0.81, 13.149], [5.832, 2.561, 11.476], [2.168, 0.381, 9.001], [7.698, 5.417, 8.98], [3.512, 7.481, 10.52], [9.901, 4.186, 10.018], [10.402, 7.494, 18.553], [2.228, 2.431, 16.174], [7.351, 9.013, 20.082], [2.041, 0.807, 23.329], [1.763, 10.008, 19.668], [9.223, 9.167, 18.028], [3.79, 7.205, 23.761], [3.789, 10.012, 23.701], [7.288, 10.014, 23.709], [7.291, 1.956, 23.76], [3.79, 4.763, 23.706], [2.057, 0.916, 18.26], [2.886, 6.572, 16.505], [3.936, 3.487, 20.02], [9.03, 4.81, 21.753], [0.138, 8.828, 20.145], [9.039, 7.531, 21.945], [9.039, 0.809, 23.331], [5.538, 10.058, 21.748], [9.155, 1.411, 18.053], [0.205, 0.858, 19.883], [2.686, 4.471, 16.161], [5.289, 7.298, 15.252], [2.04, 6.057, 23.334], [6.755, 2.87, 17.384], [6.968, 1.038, 19.694], [9.029, 10.058, 21.747], [4.555, 4.165, 16.941], [7.288, 4.765, 23.715], [5.539, 4.809, 21.752], [5.541, 0.808, 23.333], [7.393, 3.719, 19.999], [3.578, 7.754, 17.96], [3.704, 9.179, 19.936], [3.79, 1.953, 23.759], [0.291, 3.394, 22.233], [5.648, 9.169, 15.802], [2.353, 4.895, 19.712], [2.038, 4.805, 21.751], [8.202, 5.579, 15.523], [3.792, 8.643, 22.23], [2.041, 2.279, 21.942], [5.54, 7.53, 21.948], [2.037, 10.054, 21.746], [0.523, 2.322, 18.382], [9.164, 4.7, 19.578], [0.288, 10.013, 23.699], [0.291, 7.205, 23.759], [5.924, 4.778, 14.336], [9.284, 0.606, 15.541], [0.29, 8.642, 22.229], [1.344, 10.428, 14.413], [7.29, 3.399, 22.236], [8.828, 10.473, 19.656], [7.291, 7.207, 23.762], [3.791, 3.394, 22.233], [4.748, 1.063, 18.434], [3.478, 1.059, 16.754], [0.292, 1.954, 23.758], [9.039, 6.06, 23.336], [5.542, 2.281, 21.947], [7.517, 8.23, 15.601], [5.629, 9.928, 19.535], [5.541, 6.058, 23.337], [9.04, 2.282, 21.945], [0.289, 4.764, 23.704], [3.551, 9.555, 16.268], [5.775, 2.721, 19.205], [3.508, 6.377, 19.316], [2.04, 7.528, 21.944], [8.825, 6.169, 18.252], [7.29, 8.648, 22.233], [9.652, 6.385, 12.414], [9.644, 5.324, 16.485], [7.625, 2.673, 14.947], [5.486, 1.048, 11.889], [10.085, 8.819, 15.136], [0.269, 3.45, 20.068], [1.802, 4.043, 18.033], [4.48, 6.283, 12.695], [9.287, 8.941, 12.705], [1.712, 8.558, 18.153], [0.617, 2.725, 10.878], [8.03, 1.571, 16.557], [5.778, 3.409, 15.815], [9.66, 3.843, 17.678], [1.687, 8.187, 15.224], [9.903, 10.315, 13.609], [6.846, 6.594, 14.638], [0.475, 5.98, 19.716], [0.528, 0.642, 12.189], [0.242, 6.773, 16.661], [4.923, 1.892, 15.57], [7.088, 0.042, 16.687], [8.812, 9.37, 16.222]]}, "structure_after_r2SCAN": {"cell_angstrom": [10.5, 10.5, 29.0], "elements": "O Si O O O O O O O O O O O Si Si Si O O Si Si O O O O Si Si O Si Si O Si O Si O O O O Si O Si Si O O O Si O O O O O Si O O O O O O O Si O Si O Si O O Si Si Si Si O O O Hf O O Hf Hf O O O O O O O O O O O O Hf O O O Hf O Hf O O O O O O Hf O Hf O O Hf Hf Hf O O Hf O O O Hf Hf O O O O Hf O Hf Hf O Hf O Hf O Hf O O Hf Hf O O O Hf O O O Hf O Ti O O O O O O O O Y Ti Ti O Y Ti Ti O O O O O Ti", "tags": "01100111000100001100110111110001100100111000001010010110000111100011001111121122222111212221111211212221112211212222112211212122112221122211121211111111111111111111111", "positions_angstrom": [[9.02, 7.674, 6.12], [8.657, 7.552, 11.994], [1.825, 2.456, 13.19], [6.569, 7.898, 8.73], [5.704, 0.952, 7.771], [1.19, 4.732, 12.249], [7.354, 3.058, 12.081], [2.29, 1.656, 9.951], [7.184, 9.766, 6.182], [5.627, 4.313, 5.554], [6.888, 3.154, 7.438], [8.453, 7.706, 10.438], [9.786, 10.264, 6.079], [10.114, 6.482, 6.458], [3.222, 9.884, 6.4], [6.782, 3.162, 5.81], [8.615, 0.924, 12.915], [5.614, 8.686, 17.729], [4.653, 4.762, 6.819], [9.652, 3.538, 6.094], [5.718, 6.276, 10.493], [0.924, 7.037, 10.679], [3.261, 10.345, 7.952], [5.833, 2.758, 9.822], [4.676, 4.828, 13.186], [2.07, 7.81, 9.809], [1.87, 9.426, 9.809], [8.34, 2.472, 13.207], [9.175, 4.836, 8.716], [6.327, 1.685, 5.32], [5.993, 0.391, 6.248], [5.131, 8.806, 11.726], [0.771, 6.367, 12.131], [0.166, 2.249, 5.953], [3.303, 5.57, 6.395], [9.824, 3.187, 13.072], [5.41, 5.811, 7.785], [2.508, 6.942, 6.812], [3.366, 0.189, 12.506], [0.817, 3.729, 13.49], [4.769, 7.264, 11.358], [2.224, 7.022, 8.404], [3.272, 8.268, 6.32], [9.987, 6.098, 8.05], [8.67, 9.215, 6.61], [1.891, 0.118, 5.778], [7.311, 7.172, 12.886], [4.352, 3.371, 7.656], [5.537, 10.018, 13.912], [10.084, 5.055, 5.648], [0.534, 0.724, 6.482], [7.27, 10.09, 10.327], [1.067, 7.062, 6.1], [1.595, 7.124, 13.282], [4.864, 3.706, 12.053], [8.748, 9.251, 8.232], [8.274, 3.358, 5.238], [9.363, 3.619, 7.678], [5.638, 2.512, 8.244], [0.733, 4.431, 14.969], [4.972, 10.262, 12.41], [3.455, 4.422, 14.152], [7.708, 8.886, 9.463], [4.597, 10.316, 5.68], [0.81, 0.624, 8.111], [6.348, 6.304, 8.985], [1.966, 0.804, 12.958], [5.915, 2.624, 11.413], [2.168, 0.381, 9.001], [7.698, 5.417, 8.98], [3.385, 7.39, 10.616], [9.874, 4.204, 10.03], [10.582, 7.475, 18.31], [2.183, 2.394, 16.145], [7.552, 9.03, 19.844], [2.241, 0.811, 23.076], [1.969, 9.964, 19.428], [9.418, 9.165, 17.797], [3.99, 7.21, 23.508], [3.99, 10.017, 23.449], [7.488, 10.019, 23.456], [7.491, 1.96, 23.507], [3.99, 4.768, 23.454], [2.342, 0.925, 18.15], [3.018, 6.536, 16.275], [4.108, 3.502, 19.794], [9.23, 4.814, 21.5], [0.335, 8.802, 19.906], [9.239, 7.535, 21.693], [9.239, 0.813, 23.079], [5.738, 10.062, 21.495], [9.387, 1.418, 17.788], [0.405, 0.825, 19.605], [2.765, 4.498, 15.986], [5.425, 7.305, 15.293], [2.24, 6.062, 23.081], [6.917, 2.897, 17.154], [7.177, 1.061, 19.439], [9.229, 10.063, 21.495], [4.615, 4.05, 16.788], [7.488, 4.77, 23.462], [5.739, 4.814, 21.5], [5.741, 0.812, 23.08], [7.584, 3.718, 19.759], [3.796, 7.736, 17.674], [3.914, 9.181, 19.72], [3.99, 1.958, 23.506], [0.491, 3.398, 21.981], [5.84, 9.224, 15.635], [2.565, 4.942, 19.485], [2.238, 4.81, 21.498], [8.295, 5.581, 15.365], [3.992, 8.648, 21.978], [2.241, 2.283, 21.689], [5.74, 7.535, 21.695], [2.237, 10.058, 21.494], [0.775, 2.314, 18.092], [9.366, 4.68, 19.322], [0.488, 10.017, 23.446], [0.491, 7.21, 23.506], [5.983, 4.787, 14.247], [9.401, 0.61, 15.278], [0.491, 8.647, 21.977], [1.461, 10.436, 14.233], [7.49, 3.403, 21.984], [9.033, 10.494, 19.396], [7.492, 7.211, 23.509], [3.991, 3.399, 21.98], [4.958, 1.082, 18.187], [3.609, 1.084, 16.553], [0.492, 1.958, 23.506], [9.239, 6.064, 23.084], [5.742, 2.285, 21.695], [7.669, 8.277, 15.359], [5.828, 9.947, 19.292], [5.741, 6.063, 23.085], [9.24, 2.287, 21.693], [0.489, 4.768, 23.452], [3.722, 9.586, 16.112], [5.959, 2.741, 18.958], [3.742, 6.401, 19.074], [2.24, 7.532, 21.691], [8.997, 6.18, 18.059], [7.49, 8.652, 21.981], [9.675, 6.358, 12.432], [9.799, 5.31, 16.236], [7.759, 2.676, 14.751], [5.588, 1.133, 11.869], [10.254, 8.809, 14.982], [0.458, 3.426, 19.821], [1.932, 4.13, 17.843], [4.56, 6.359, 12.719], [9.318, 8.918, 12.592], [1.92, 8.522, 17.908], [0.524, 2.629, 10.684], [8.215, 1.603, 16.337], [5.872, 3.389, 15.631], [9.833, 3.846, 17.427], [1.845, 8.21, 15.011], [9.989, 10.318, 13.393], [6.934, 6.601, 14.531], [0.67, 5.986, 19.491], [0.627, 0.613, 12.017], [0.415, 6.736, 16.434], [5.012, 1.887, 15.312], [7.247, 0.095, 16.521], [8.971, 9.386, 16.004]]}, "run_times": ["melt and quench of 2 cells with the learned potential PET-MAD, 64 runs (167 atoms): 3,027 to 7,310 s each on 4 vCPUs (AMD EPYC, Intel Xeon).", "r²SCAN relaxation, 128 runs (167 atoms): 113 to 884 s each on 16 vCPUs (AMD EPYC, Intel Xeon).", "HSE06 single point, 4 runs (167 atoms): 478 to 940 s each on 16 vCPUs (AMD EPYC, Intel Xeon)."]}